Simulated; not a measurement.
{"fragment": "SiH3CH3", "formula": "SiCH6", "covered_by": "Rh*, 32 in the cell, or 20.2 a nm²", "face": "MnP-type RhSi(011)", "about": "Part of a network of reactions for the thermal atomic layer deposition of RhSi on itself. The slab was cut from the crystal at rev-vdW-DF2's lattice (a = 5.570, b = 3.107, c = 6.393 Å), and is 7.0 Å thick, with its lowest 50% of atoms held and Si outermost. In rev-vdW-DF2 it had the lowest surface energy of 38 endings of 9 low-index faces that aren't polar, each in its smallest cell, at chemical potentials midway between those of the film's equilibria with its two neighbouring solids. In rev-vdW-DF2's tests of this slab with Cl, CO and an adatom, a finer k-mesh than the energies' moved an energy of adsorption by up to 0.02 eV (1.2%), and more held layers by 0.05 eV (3.8%), where the percentages are of those energies' mean size. The film is taken to be this form of the crystal, though it may grow in another, or be amorphous.", "method": "Plane-wave PAW DFT in our DFT code. rev-vdW-DF2 made the structures and vibrations, from starts that learned potentials proposed, and r²SCAN+rVV10, optB88-vdW and RPBE are single points on those structures. optB88-vdW is close kin to rev-vdW-DF2, so their agreement shows little. RPBE has no dispersion, so it binds large fragments too weakly, to the slab and to each other. A star marks what is adsorbed. Energies are electronic, with no zero-point energy unless they say so. PET-MAD ran with D3 dispersion. The slab is Rh48Si48, with its lowest 48 atoms held, in a cell of 1.58 nm² by 27.5 Å, with a dipole correction. Its k-mesh is 2×2 shifted for structures and 2×2 shifted for energies, which are extrapolated from a Gaussian smearing of 0.2 eV. Each energy had a search for lower electronic states. rev-vdW-DF2's also tested for a magnet, and the other methods have spin only where it found one. In a bond or a structure the slab's atoms are marked (s) and the layer's (l), and z is from the slab's highest atom under the layer alone. Atoms count as bonded within 1.22 times the sum of their covalent radii plus 0.1 Å, and hollows of different stacking aren't told apart. Wavenumbers are with the slab held still, so by the reduced mass the stretch of a bond to one of its atoms is too low, by up to about half where that atom is much the lighter. The layer is held still too, so the stretch of a heavy atom's bond to one of its light atoms can be several times too low. The layer serves as the surface. Its atoms stay near their places in the lowest arrangement found in which all touch the slab, and none of the slab's moves by over about 1.8 Å. Each energy is taken against that layer alone. Whatever the equation names is added to the whole layer. Whether such a layer would form, or last at a process's temperature, isn't tested here.", "the_layer_alone_in_rev-vdW-DF2": {"copies_by_their_bonds": {"Rh to 4 Rh and 2 Si": 8, "Rh to 1 Rh and 2 Si": 8, "Rh to 1 Si": 8, "Rh to 1 Rh and 1 Si": 8}, "contacts_of_bonding_length_between_copies": {"Rh–Rh": 96}, "it_rebuilds_the_face": "It moves atoms of the slab by up to about 0.8 Å."}, "known_errors": ["Against 9 binding energies of H, O and small molecules on Ru, Rh and Ir, derived from measurements, the mean absolute error was 0.33 eV (29% of the mean size) in rev-vdW-DF2, 0.49 (43%) in r²SCAN+rVV10, 0.33 (29%) in optB88-vdW and 0.29 (25%) in RPBE. In rev-vdW-DF2, all of them were too strong. RPBE's error is mostly that of NH₃ and two alkanes, which it binds too weakly or not at all. In rev-vdW-DF2, 7 differences between them of over 0.2 eV (0.61 on average) were 25% off, and 100% had the right sign. So rev-vdW-DF2 missed our pass mark (0.2 eV and 25%, with differences under 50% off and 85% right in sign). Trends between faces are barely tested. No measured case had a halogen, a precursor or a large ligand, or was on Mo or a compound.", "That check is of clean faces. Among spectators only two values were checked, water's binding among O on Ru and CO's barrier to burning among O on Rh (with 0.44 of a layer, against the measured 0.5), and the mean absolute error was 0.18 eV (20% of the mean size) in rev-vdW-DF2, 0.33 (37%) in r²SCAN+rVV10, 0.18 (21%) in optB88-vdW and 0.27 (30%) in RPBE. These are too few for a pass.", "A lower arrangement may exist. A fragment that is no step's reactant has seldom had such a start.", "Of 161 random states and tops on covered faces, a search twice as long from another seed found one lower by over 0.1 eV for 29 (18%), by 1.12 eV at most, and only a higher one for 25. It found one for 1 of the 2 that had none.", "In 14 random cases with no spin in the narrower cells, VASP's r²SCAN+rVV10 gave the saddles' heights over their two ends within 0.008 eV of this program's on average (1.0% of their mean size), and 0.04 eV at worst."], "search": "The learned potential PET-MAD relaxed 40 starts, and then 16 changes to the lowest. The starts brought the free molecule down onto the layer, and as that could bond its centre to the surface, 24 more were docked. Another learned potential relaxed the lowest again, with more starts. DFT relaxed 3 of the proposed structures.", "reaction": "SiH3CH3(g) → SiH3CH3*", "its_energy_eV": {"covered": {"rev-vdW-DF2": -1.21, "r²SCAN+rVV10": -1.48, "optB88-vdW": -1.12, "RPBE": -0.5, "range": "0.98 eV, 91% of their mean size (0.36 eV without RPBE)", "signs": "agree"}, "clean": {"rev-vdW-DF2": -0.5, "r²SCAN+rVV10": -0.58, "optB88-vdW": -0.47, "RPBE": 0.17}}, "rise_from_the_clean_face_eV": {"rev-vdW-DF2": -0.72, "r²SCAN+rVV10": -0.9, "optB88-vdW": -0.66, "RPBE": -0.67, "range": "0.24 eV, 33% of their mean size (0.24 eV without RPBE)", "signs": "agree"}, "in_rev-vdW-DF2": {"bonded": "Si to 1 Rh; H to 1 Rh (×2)", "bonded_on_the_clean_face": "Si to 1 Rh; H to 1 Rh", "bonds_to_the_slab_Å": {"Si5–Rh(l)": [2.24], "H6–Rh(l)": [1.71], "H7–Rh(l)": [1.81]}, "own_bonds_Å": {"C1–H2": 1.1, "C1–H3": 1.1, "C1–H4": 1.1, "C1–Si5": 1.86, "Si5–H6": 1.74, "Si5–H7": 1.66, "Si5–H8": 1.49}, "bader_charge_e": 0.37, "bader_charges_e": {"C1": -0.76, "H2": 0.04, "H3": 0.03, "H4": 0.03, "Si5": 2.46, "H6": -0.36, "H7": -0.44, "H8": -0.65}, "work_function_eV": {"the_layer_alone": 5.11, "with_it": 4.61}, "wavenumbers_cm-1": "25 30 86 114 152 263 340 381 543 662 702 719 842 881 917 1231 1387 1394 1439 1595 2156 2932 3008 3025", "structure_Å": "C1 0.00 0.00 5.40; H2 -0.44 -0.63 4.62; H3 -0.80 0.56 5.91; H4 0.49 -0.65 6.15; Si5 1.24 1.19 4.69; H6 2.64 0.42 4.00; H7 0.68 2.08 3.39; H8 1.76 2.11 5.74; Rh(l) 2.05 1.20 2.60"}, "doubts": ["Some of these results are doubtful; see the notes after them."], "notes_on_the_results": {"doubts": ["On PET-MAD 39 of 40 starts of SiH3CH3* broke up, so it may split as it lands. Its state is only the lowest that stayed whole."]}, "run_times": ["a search for a fragment's layers with the learned potential PET-MAD (132 atoms): 3,037 s on 16 vCPUs (AMD EPYC).", "anneals by molecular dynamics, and relaxations with a learned potential, and not DFT (128 atoms): 124 s on one shared H100.", "relaxations with a learned potential, and not DFT, 2 runs (128 to 136 atoms): 2 to 26 s each on one shared H100.", "rev-vdW-DF2 relaxation of a slab in our DFT code, 8 runs (128 to 136 atoms): 249 to 1,334 s each on 16 vCPUs (AMD EPYC, Intel Xeon).", "rev-vdW-DF2 single point on a slab in our DFT code, with a search for lower electronic states, 4 runs (128 to 136 atoms): 83 to 672 s each on 16 vCPUs (AMD EPYC, Intel Xeon).", "a search for a fragment's poses with the learned potential PET-MAD (136 atoms): 640 s on 16 vCPUs (AMD EPYC).", "r²SCAN+rVV10 single point on a slab in our DFT code, with a search for lower electronic states, 2 runs (128 to 136 atoms): 228 to 365 s each on 16 vCPUs (AMD EPYC).", "optB88-vdW single point on a slab in our DFT code, with a search for lower electronic states, 2 runs (128 to 136 atoms): 60 to 109 s each on 16 vCPUs (AMD EPYC).", "RPBE single point on a slab in our DFT code, with a search for lower electronic states, 2 runs (128 to 136 atoms): 65 to 81 s each on 16 vCPUs (Intel Xeon).", "rev-vdW-DF2 force constants of an adsorbate by finite differences in our DFT code, 2 runs (136 atoms): 1,091 to 1,828 s each on 16 vCPUs (Intel Xeon)."]}